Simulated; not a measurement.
{"property": "XPS core-level shifts at a defect", "host": "wurtzite AlN", "formula": "AlN", "space_group": "P6_3mc", "defect": "an interstitial Al", "symbol": "Al_i(+3)", "charge": 3, "series": ["Core-level shifts of the host's atoms around native defects in wurtzite AlN"], "method": "Every value is calculated by DFT, and not measured, in the plane-wave PAW program VASP 6.6.1. The cell has 160 sites, on a lattice from r²SCAN in our DFT code, with one mean-value k-point, a cutoff of 410 eV and the PAW files Al_GW and N. The start is the lowest state of this charge in an earlier search of many sites, shapes and spins, in r²SCAN and HSE06. Its relaxation is in the meta-GGA r²SCAN, as a closed shell. That state's bonds, charges and core levels are used to choose at most three atoms, within 5.5 Å of the defect. On that structure, r²SCAN, the screened hybrid HSE06 and the GGA PBEsol give each one's binding energy as the difference of two total energies (ΔSCF), without and with a whole core hole. Its electron leaves the cell, the valence electrons relax, and the atoms and the other core electrons are held. The hole has no spin, and there is no spin–orbit coupling. Such an energy holds a constant of the PAW file, so only its shift is given, from a reference in the same supercell. Our own code aligns each cell with the perfect one by its far atoms' core levels, and takes out the potential of a charged defect's images, as Kumagai and Oba's point charges (Phys. Rev. B 89, 195205) in the crystal's calculated static permittivity. Bader charges are from critic2, with the smooth valence density summed in the whole density's basins, so they can differ from all-electron ones. The warm-ups start from neutral atoms' density, which in a charged cell draws a harmless warning from VASP's mixer (BRMIX).", "definitions": "A positive shift is to a higher binding energy. It's that between two peaks of one sample, with one Fermi level, in the limit of few defects. A defect that moves the Fermi level also moves all the peaks together, which isn't counted. A charged defect's own potential is counted, with no screening by free carriers or by a nearby defect of the other sign. The initial-state part is from the Kohn–Sham core level in the ground state, and the screening part is the rest, which is negative where the electrons screen the hole better than at the reference. The final state is the one that an SCF with a closed shell reached, and there are no satellites, widths or intensities. Few atoms lie beside a dilute defect, so a shift doesn't show that its peak could be seen. A small v is a vacancy.", "lab_check": "This method missed its lab check, whose mark was a mean miss of 25%. On 36 shifts of a host's atom with one or two known bonds changed, r²SCAN's mean miss was 0.63 eV, or 56% of the measured shifts' mean size (59% in HSE06 and 52% in PBEsol). Of the 34 that were measured at 0.3 eV or more, it gave 33 the right sign and 1 almost no shift, but it gave the smaller shift of Si–H in silicon the wrong sign. All are lines of O, C, Si, Ge or As, so no metal's line was checked, and none was measured at a lone defect in a bulk crystal. They are of the same bond at a surface, at an interface or in a film, where its strain, screening and charge differ. Our shift was too large in 13 of the 14 where our defect was charged (mostly O–H), and too small in 15 of the 22 where it was neutral. On 6 shifts between two forms of a guest, mostly in heavily doped or implanted samples, r²SCAN's mean miss was 2.55 eV (89%), with every sign right. Most of that miss is from two shifts in SiO₂ between forms of opposite charge, which it made about 2.5 times too large.", "known_error": "In our tests in r²SCAN, a cell about twice as large moved 35 shifts at 16 charged defects by a mean 0.02 eV (1.5% of their mean size) and at most 0.08, and 12 shifts at 6 neutral ones by a mean 0.04 eV (6%) and at most 0.15, at a deep defect in silicon. A cutoff of 600 eV with harder PAW files for the light elements moved 20 shifts by a mean 0.01 eV (0.7%). Like atoms' core levels in the perfect cells differ by up to 0.04 eV, and mostly by under 0.01, so a shift of under 0.1 eV means little. Searching 47 defects again, with three times the random moves, found a state that was over 0.1 eV lower at 5 of their 154 stable charges (3%), all in oxides.", "notes": ["In our tests on a few gas molecules, the frozen core of this PAW file for Al put two Al 2p shifts a mean 0.15 eV (12%) off all-electron ΔSCF's in PySCF."], "lines": [{"line": "Al 2p", "atom": "Al1", "which": "part of the defect itself, on no site of Al's own or sharing one", "neighbours_in_r²SCAN": "5 N at 1.82 to 2.15 Å and 5 Al at 2.39 to 2.50 Å", "Bader_charge_in_r²SCAN_e": 2.39, "against": "the line of Al in the perfect crystal", "shift_eV": {"r²SCAN": 2.87, "HSE06": 2.96, "PBEsol": 2.73}, "agreement_between_methods": "The three methods agree on the sign. They span 0.23 eV, or 8% of their mean size.", "parts_in_r²SCAN_eV": {"initial_state": 3.15, "screening": -0.28}, "alignment_and_images_included_in_r²SCAN_eV": 1.29, "reference_sites_in_r²SCAN": [{"neighbours": "4 N at 1.89 to 1.90 Å", "Bader_charge_e": 2.4}]}, {"line": "N 1s", "atom": "N6", "which": "the N whose bonds the defect changes most, or one of several such, which is on or near a site of its own, 2.1 Å from the nearest part of the defect", "neighbours_in_r²SCAN": "5 Al at 1.87 to 2.15 Å", "Bader_charge_in_r²SCAN_e": -2.43, "against": "the line of N in the perfect crystal", "shift_eV": {"r²SCAN": 2.3, "HSE06": 2.32, "PBEsol": 2.22}, "agreement_between_methods": "The three methods agree on the sign. They span 0.10 eV, or 4% of their mean size.", "parts_in_r²SCAN_eV": {"initial_state": 2.45, "screening": -0.15}, "alignment_and_images_included_in_r²SCAN_eV": 1.27, "reference_sites_in_r²SCAN": [{"neighbours": "4 Al at 1.89 to 1.90 Å", "Bader_charge_e": -2.4}]}], "structure_in_r²SCAN": {"shape": "One Al lies between the sites, with 5 N at 1.82 to 2.15 Å and 5 Al at 2.39 to 2.50 Å. Of the host's other atoms, these have drawn together: N–Al from 3.08 to 2.02 Å and Al–Al from 3.07 to 2.52 Å. Of the host's other atoms, these have drawn apart: N–Al from 1.90 to 2.91 Å.", "largest_force_eV_per_Å": 0.02, "triplet_above_the_closed_shell_at_this_structure_and_k_point_eV": 5.37, "nearest_and_most_shifted_atoms": {"columns": "atom, x, y and z (Å from the defect's middle), Bader charge (e), and initial-state shift (eV; Al 2p and N 1s) from its own site in the perfect crystal, or for one of the defect's own atoms from its reference", "rows": ["Al1 0.000 0.000 0.000 +2.39 +3.15", "N2 1.238 0.716 1.123 -2.38 +1.65", "N3 -0.208 -1.797 0.884 -2.44 +2.39", "N4 -1.663 0.722 0.889 -2.44 +2.38", "N5 -0.253 1.549 -1.459 -2.43 +2.44", "N6 1.216 -0.998 -1.463 -2.43 +2.45", "Al7 -1.986 0.807 -1.058 +2.39 +1.96", "Al8 -0.296 -2.127 -1.067 +2.39 +2.00", "Al9 1.449 0.835 -1.780 +2.39 +2.14", "Al10 1.419 -1.079 1.747 +2.39 +1.48", "Al11 -0.227 1.776 1.749 +2.39 +1.47", "N12 -1.774 -1.023 -1.477 -2.40 +1.98", "Al13 -1.842 -1.059 1.632 +2.40 +1.62", "Al14 -0.233 3.440 -0.864 +2.40 +1.43", "Al15 2.859 -1.928 -0.870 +2.40 +1.47", "N16 2.879 -1.938 1.020 -2.39 +1.23", "N17 1.336 0.771 -3.793 -2.44 +2.36"]}, "primitive_cell_Å": ["3.1071 0.0000 0.0000", "-1.5536 2.6908 0.0000", "0.0000 0.0000 4.9789"], "supercell_matrix": [[-4, 0, 0], [1, -2, 2], [2, 5, 0]], "nearest_image_Å": 12.4}, "run_times": ["r²SCAN relaxation in VASP, with core levels and a triplet's single point (161 atoms): 431 s on 16 vCPUs (AMD EPYC).", "r²SCAN relaxation of the perfect cell in VASP, with core levels (160 atoms): 205 s on 16 vCPUs (AMD EPYC).", "r²SCAN single point in VASP, and its Bader charges in critic2, 2 runs (160 to 161 atoms): 143 to 245 s each on 16 vCPUs (AMD EPYC).", "r²SCAN single points without a core hole and with each, in VASP, from a semilocal warm-up, 3 runs (160 to 161 atoms): 252 to 606 s each on 16 vCPUs (AMD EPYC, Intel Xeon).", "HSE06 single point without a core hole, in VASP, from a semilocal warm-up, 2 runs (160 to 161 atoms): 627 to 748 s each on 16 vCPUs (Intel Xeon).", "HSE06 single point with a core hole, in VASP, from a semilocal warm-up, 4 runs (160 to 161 atoms): 383 to 977 s each on 16 vCPUs (AMD EPYC).", "PBEsol single points without a core hole and with each, in VASP, from a semilocal warm-up, 3 runs (160 to 161 atoms): 89 to 175 s each on 16 vCPUs (AMD EPYC, Intel Xeon).", "PBEsol single point without a core hole, in VASP, from a semilocal warm-up (160 atoms): 59 s on 16 vCPUs (Intel Xeon)."]}